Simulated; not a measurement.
{"formula": "SrSnSeS", "space_group": "Pmm2", "property": "dielectric response", "method": {"name": "r²SCAN perturbation theory for the field, and r²SCAN+rVV10 finite displacements for the vibrations, at 0 K", "program": "dft", "known_error": "In our tests against measurements, in r²SCAN, electronic permittivities of main-group and closed-shell compounds were typically 4% too high (65 crystals)."}, "notes": ["In our tests on crystals that have gaps under 1.5 eV and no Pb or Bi, the electronic permittivity was up to 40% off.", "The indices and the reflectance, at normal incidence, hold well below the gap and above the vibrations, and the polarisability is by Clausius and Mossotti's relation. A single permittivity is a mean over directions, and the single index and the reflectance follow from the mean electronic permittivity. The principal indices are listed lowest first, and the birefringence is their spread.", "Tensors have x along a and y in the plane of a and b, and a Born tensor is that of the atom at its site's listed position, with a row for each direction of the field.", "The listed frequencies are harmonic, at Γ and transverse, with each degenerate set given once, and a negative one is imaginary. Stability away from Γ wasn't calculated.", "The values leave out spin–orbit coupling.", "The remaining notes are on the crystal's structure and ground state.", "With spin–orbit coupling a gap in r²SCAN+rVV10 is usually too narrow, so it needn't be nearer the real one than the gap without."], "caution": "Some of these results are doubtful; see the notes after them.", "structure": {"cell": {"a": 4.229, "b": 5.996, "c": 4.424}, "sites": [["Sr", "1a", 0, 0, 0], ["Sn", "1d", 0.5, 0.5, 0.464], ["Se", "1c", 0.5, 0, 0.4959], ["S", "1b", 0, 0.5, 0.0785]], "relaxed_in": "r²SCAN+rVV10", "starting_structure": "a calculated one from the Alexandria database"}, "values": {"static_permittivity": null, "electronic_permittivity": 11.8, "ionic_permittivity": null, "refractive_index": 3.43, "principal_refractive_indices": [2.971, 3.218, 4.012], "birefringence": 1.04, "reflectance_below_the_gap": 0.301, "electronic_polarisability_Å3_per_formula_unit": 20.9, "static_permittivity_tensor": null, "electronic_permittivity_tensor": [[10.4, 0, 0], [0, 16.1, 0], [0, 0, 8.83]], "born_charges_e": [{"site": "Sr", "mean": 2.17, "tensor": [[2.21, 0, 0], [0, 1.84, 0], [0, 0, 2.46]]}, {"site": "Sn", "mean": 4.14, "tensor": [[4.11, 0, 0], [0, 6.18, 0], [0, 0, 2.13]]}, {"site": "Se", "mean": -3.34, "tensor": [[-1.9, 0, 0], [0, -6.18, 0], [0, 0, -1.94]]}, {"site": "S", "mean": -2.97, "tensor": [[-4.42, 0, 0], [0, -1.84, 0], [0, 0, -2.64]]}], "infrared_active_frequencies_cm-1": [-53, 58, 61, 92, 107, 164, 167, 179, 215], "permittivity_that_each_adds": null, "other_optical_frequencies_cm-1": [], "highest_polar_longitudinal_frequency_cm-1": 231}, "ground_state": {"method": "r²SCAN+rVV10", "program": "dft", "energy_above_hull_meV_per_atom": 61, "magnetic_order": "none"}, "notes_on_the_results": {"notes": ["The least direct gap is only 0.44 eV in r²SCAN+rVV10, whose gaps are usually too narrow, so the electronic permittivity and the figures that grow with it may be too large. In our tests r²SCAN's ε∞ was 7% above measurement in GaAs, but 29% in Cu₂O, whose band edge has d states.", "The static permittivity is too unsure to count as a result. A vibration at Γ is imaginary, at 53i cm⁻¹, so in r²SCAN+rVV10 the crystal would distort, unless zero-point motion or heat holds it. The ions' response holds only at a minimum. Moving the atoms along the vibration at 53i cm⁻¹ would lower the space group to Pm. From the electrons and the real vibrations alone, the static permittivity would be 40.6 along a, 17.7 along b and 14.6 along c, with a mean of 24.3. That leaves out a polar vibration that came out imaginary or at zero, so a real crystal's value may be far higher for a field along that vibration's dipole.", "The lowest optical vibration's kinetic energy is 64% Se and 36% Sn, and the highest one's 85% S and 14% Sr.", "The remaining notes are on the crystal's structure and ground state.", "In r²SCAN+rVV10, a gap as narrow as this crystal's is often half the real one, or less."]}, "run_times": {"this_property": ["r²SCAN+rVV10 finite-difference Γ-point phonons with their ground state (4 atoms, 350 k-points): 30 s on 16 vCPUs (AMD EPYC).", "r²SCAN DFPT permittivity and Born charges with their ground state (4 atoms, 350 k-points, further k-points of its own for the field's response): 54 s on 16 vCPUs (AMD EPYC).", "Together these used 22 vCPU-minutes."]}}